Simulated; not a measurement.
{"series": "Ions by the loss of Cl from WCl4X2, in the gas", "what_changes": "the ligand X", "about": "These values are gathered from the members' own records, and the series may have further members that aren't given here. A pair of members is compared in the methods that have both. The methods disagree on it if two put it in opposite orders, each by more than any stated margin, and it's otherwise too close to tell if one is within that margin. Signs are counted likewise. A percentage is null where the mean size is within the margin. Agreement between methods doesn't show that they're right.", "quantities": [{"quantity": "the threshold at 0 K of dissociative attachment, with the electron on what is lost, in eV", "methods_and_checks": ["A threshold is the least energy that an electron has to bring for the parts at rest, with no barrier or resonance calculated, and a negative one means that the step gives out energy. Single points in PySCF, in a triple-zeta basis with diffuse functions (quadruple zeta for CCSD(T)), on ωB97X-D3(BJ) structures, with a shared spin–orbit shift and, unless the value is vertical, zero-point energy. A member may never have been made. Each ion has the lowest form that any start reached. Other isomers weren't searched for, and may lie lower. Thresholds of attachment aren't checked against measurements."], "members": [{"member": "e⁻ + WH2Cl4 → WH2Cl3 + Cl⁻ (X = H)", "note": "WH2Cl3 keeps 1 imaginary mode, of up to 92i cm⁻¹, which pushing the atoms that way didn't remove.", "ωB97M-V": -1.03, "PBE0-D3(BJ)": -0.79, "r²SCAN-D4": -0.66, "B2GP-PLYP-D3(BJ)": -0.7, "CCSD(T)": -0.86}, {"member": "e⁻ + WF2Cl4 → WF2Cl3 + Cl⁻ (X = F)", "ωB97M-V": -1.4, "PBE0-D3(BJ)": -1.07, "r²SCAN-D4": -0.81, "B2GP-PLYP-D3(BJ)": -0.96, "CCSD(T)": -1.18}, {"member": "e⁻ + WCl4(OiPr)2 → WCl3(OiPr)2 + Cl⁻ (X = OiPr, isopropoxo)", "note": "ωB97M-V lies 0.32 eV outside the other functionals' range for this value, so the main value is unsure. In smaller compounds of transition metals where it did so, CCSD(T) usually lay towards the others.", "ωB97M-V": -1.2, "PBE0-D3(BJ)": -0.88, "r²SCAN-D4": -0.64, "B2GP-PLYP-D3(BJ)": -0.68}], "agreement": {"margin": 0.05, "all methods": {"on_each_member's_sign": {"agree": 3, "disagree": 0}, "on_each_pair's_order": {"agree": 2, "disagree": 0, "too_close_to_tell": 1}}, "PBE0-D3(BJ) against ωB97M-V": {"on_each_member's_sign": {"agree": 3, "disagree": 0}, "on_each_pair's_order": {"agree": 3, "disagree": 0}, "mean_difference": 0.297, "mean_absolute_difference_as_percent_of_the_mean_size": 24.5, "mean_absolute_difference_in_changes_between_members_as_percent_of_their_mean_size": 24.3}, "r²SCAN-D4 against ωB97M-V": {"on_each_member's_sign": {"agree": 3, "disagree": 0}, "on_each_pair's_order": {"agree": 2, "disagree": 0, "too_close_to_tell": 1}, "mean_difference": 0.507, "mean_absolute_difference_as_percent_of_the_mean_size": 41.9, "mean_absolute_difference_in_changes_between_members_as_percent_of_their_mean_size": 59.5}, "B2GP-PLYP-D3(BJ) against ωB97M-V": {"on_each_member's_sign": {"agree": 3, "disagree": 0}, "on_each_pair's_order": {"agree": 2, "disagree": 0, "too_close_to_tell": 1}, "mean_difference": 0.43, "mean_absolute_difference_as_percent_of_the_mean_size": 35.5, "mean_absolute_difference_in_changes_between_members_as_percent_of_their_mean_size": 51.4}, "CCSD(T) against ωB97M-V": {"on_each_member's_sign": {"agree": 2, "disagree": 0}, "on_each_pair's_order": {"agree": 1, "disagree": 0}, "mean_difference": 0.195, "mean_absolute_difference_as_percent_of_the_mean_size": 16.0, "mean_absolute_difference_in_changes_between_members_as_percent_of_their_mean_size": 13.5}}}, {"quantity": "the threshold at 0 K of dissociative ionisation, in eV", "methods_and_checks": ["A threshold is the least energy that an electron has to bring for the parts at rest, with no barrier or resonance calculated, and a negative one means that the step gives out energy. Single points in PySCF, in a triple-zeta basis with diffuse functions (quadruple zeta for CCSD(T)), on ωB97X-D3(BJ) structures, with a shared spin–orbit shift and, unless the value is vertical, zero-point energy. A member may never have been made. Each ion has the lowest form that any start reached. Other isomers weren't searched for, and may lie lower. The check that follows covers only the members that are marked as within it. On 16 measured thresholds of dissociative ionisation (of halomethanes, three hydrides and three carbonyls), ωB97M-V is off by a mean of 0.25 eV (2.1%), which passes the limit of 3% that was set beforehand, as do its trends."], "members": [{"member": "e⁻ + WH2Cl4 → WH2Cl3⁺ + Cl + 2 e⁻ (X = H)", "ωB97M-V": 10.88, "PBE0-D3(BJ)": 10.93, "r²SCAN-D4": 10.98, "B2GP-PLYP-D3(BJ)": 10.91, "CCSD(T)": 10.89}, {"member": "e⁻ + WF2Cl4 → WF2Cl3⁺ + Cl + 2 e⁻ (X = F)", "ωB97M-V": 11.0, "PBE0-D3(BJ)": 11.06, "r²SCAN-D4": 11.13, "B2GP-PLYP-D3(BJ)": 11.04, "CCSD(T)": 11.02}, {"member": "e⁻ + WCl4(OiPr)2 → WCl3(OiPr)2⁺ + Cl + 2 e⁻ (X = OiPr, isopropoxo)", "ωB97M-V": 9.76, "PBE0-D3(BJ)": 9.71, "r²SCAN-D4": 9.78, "B2GP-PLYP-D3(BJ)": 9.71}], "agreement": {"margin": 0.05, "all methods": {"on_each_member's_sign": {"agree": 3, "disagree": 0}, "on_each_pair's_order": {"agree": 3, "disagree": 0}}, "PBE0-D3(BJ) against ωB97M-V": {"on_each_member's_sign": {"agree": 3, "disagree": 0}, "on_each_pair's_order": {"agree": 3, "disagree": 0}, "mean_difference": 0.02, "mean_absolute_difference_as_percent_of_the_mean_size": 0.5, "mean_absolute_difference_in_changes_between_members_as_percent_of_their_mean_size": 8.9}, "r²SCAN-D4 against ωB97M-V": {"on_each_member's_sign": {"agree": 3, "disagree": 0}, "on_each_pair's_order": {"agree": 3, "disagree": 0}, "mean_difference": 0.0833, "mean_absolute_difference_as_percent_of_the_mean_size": 0.8, "mean_absolute_difference_in_changes_between_members_as_percent_of_their_mean_size": 8.9}, "B2GP-PLYP-D3(BJ) against ωB97M-V": {"on_each_member's_sign": {"agree": 3, "disagree": 0}, "on_each_pair's_order": {"agree": 3, "disagree": 0}, "mean_difference": 0.00667, "mean_absolute_difference_as_percent_of_the_mean_size": 0.4, "mean_absolute_difference_in_changes_between_members_as_percent_of_their_mean_size": 7.3}, "CCSD(T) against ωB97M-V": {"on_each_member's_sign": {"agree": 2, "disagree": 0}, "on_each_pair's_order": {"agree": 1, "disagree": 0}, "mean_difference": 0.015, "mean_absolute_difference_as_percent_of_the_mean_size": 0.1, "mean_absolute_difference_in_changes_between_members_as_percent_of_their_mean_size": 8.3}}}, {"quantity": "the threshold at 0 K of dissociative attachment, with the electron on what remains, in eV", "methods_and_checks": ["A threshold is the least energy that an electron has to bring for the parts at rest, with no barrier or resonance calculated, and a negative one means that the step gives out energy. Single points in PySCF, in a triple-zeta basis with diffuse functions (quadruple zeta for CCSD(T)), on ωB97X-D3(BJ) structures, with a shared spin–orbit shift and, unless the value is vertical, zero-point energy. A member may never have been made. Each ion has the lowest form that any start reached. Other isomers weren't searched for, and may lie lower. Thresholds of attachment aren't checked against measurements."], "members": [{"member": "e⁻ + WH2Cl4 → WH2Cl3⁻ + Cl (X = H)", "ωB97M-V": 0.17, "PBE0-D3(BJ)": 0.52, "r²SCAN-D4": 0.76, "B2GP-PLYP-D3(BJ)": 0.62, "CCSD(T)": 0.37}, {"member": "e⁻ + WF2Cl4 → WF2Cl3⁻ + Cl (X = F)", "note": "CCSD(T) is unsure, since its triples move it by 0.84 eV for this value.", "ωB97M-V": -1.01, "PBE0-D3(BJ)": -0.51, "r²SCAN-D4": 0.02, "B2GP-PLYP-D3(BJ)": -0.43, "CCSD(T)": -0.78}, {"member": "e⁻ + WCl4(OiPr)2 → WCl3(OiPr)2⁻ + Cl (X = OiPr, isopropoxo)", "note": "ωB97M-V lies 0.50 eV outside the other functionals' range for this value, so the main value is unsure. In smaller compounds of transition metals where it did so, CCSD(T) usually lay towards the others.", "ωB97M-V": -0.02, "PBE0-D3(BJ)": 0.48, "r²SCAN-D4": 0.92, "B2GP-PLYP-D3(BJ)": 0.72}], "agreement": {"margin": 0.05, "all methods": {"on_each_member's_sign": {"agree": 1, "disagree": 0, "too_close_to_tell": 2}, "on_each_pair's_order": {"agree": 2, "disagree": 1}}, "PBE0-D3(BJ) against ωB97M-V": {"on_each_member's_sign": {"agree": 2, "disagree": 0, "too_close_to_tell": 1}, "on_each_pair's_order": {"agree": 2, "disagree": 0, "too_close_to_tell": 1}, "mean_difference": 0.45, "mean_absolute_difference_as_percent_of_the_mean_size": 112.5, "mean_absolute_difference_in_changes_between_members_as_percent_of_their_mean_size": 12.7}, "r²SCAN-D4 against ωB97M-V": {"on_each_member's_sign": {"agree": 1, "disagree": 0, "too_close_to_tell": 2}, "on_each_pair's_order": {"agree": 2, "disagree": 1}, "mean_difference": 0.853, "mean_absolute_difference_as_percent_of_the_mean_size": 213.3, "mean_absolute_difference_in_changes_between_members_as_percent_of_their_mean_size": 37.3}, "B2GP-PLYP-D3(BJ) against ωB97M-V": {"on_each_member's_sign": {"agree": 2, "disagree": 0, "too_close_to_tell": 1}, "on_each_pair's_order": {"agree": 2, "disagree": 1}, "mean_difference": 0.59, "mean_absolute_difference_as_percent_of_the_mean_size": 147.5, "mean_absolute_difference_in_changes_between_members_as_percent_of_their_mean_size": 24.6}, "CCSD(T) against ωB97M-V": {"on_each_member's_sign": {"agree": 2, "disagree": 0}, "on_each_pair's_order": {"agree": 1, "disagree": 0}, "mean_difference": 0.215, "mean_absolute_difference_as_percent_of_the_mean_size": 36.4, "mean_absolute_difference_in_changes_between_members_as_percent_of_their_mean_size": 2.5}}}]}